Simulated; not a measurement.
{"formula": "Sr20Ta8O39", "space_group": "P1", "property": "Bader charges", "method": {"name": "r²SCAN, with Bader's analysis of the density", "program": "our DFT code", "known_error": "In our tests on over 100 crystals, our DFT code's and VASP's mean charges of an element differed by 0.01 e in the median, and by about 0.3 e at most, in perchlorates, where our DFT code's match a calculation with all the electrons."}, "notes": ["Sites are numbered by element in the order of the structure's list, and are given only where an element's atoms differ by 0.05 e or more.", "A Bader charge is not an oxidation state: in a salt it's usually smaller, and in an alloy it also counts how the atoms share the space.", "Our own script averages the atoms' charges, and gives any maximum of the density on a bond between two like atoms of a non-metal or metalloid to those atoms.", "Electrons between the atoms, as in an electride, count as an atom's unless the density has a maximum there.", "The values leave out spin–orbit coupling."], "caution": "The crystal's structure or ground state is in some doubt; see the notes after the results.", "structure": {"cell": {"a": 5.878, "b": 5.923, "c": 33.305, "alpha": 93.41, "beta": 90.06, "gamma": 119.64}, "sites": [["Sr", "1a", 0, 0, 0], ["Sr", "1a", 0.0044, 0.0313, 0.1104], ["Sr", "1a", 0.0333, 0.1051, 0.3121], ["Sr", "1a", 0.1372, 0.3041, 0.527], ["Sr", "1a", 0.1428, 0.2732, 0.4221], ["Sr", "1a", 0.2206, 0.4686, 0.7669], ["Sr", "1a", 0.2582, 0.4999, 0.8719], ["Sr", "1a", 0.3133, 0.6629, 0.9814], ["Sr", "1a", 0.3493, 0.7271, 0.1847], ["Sr", "1a", 0.3857, 0.7682, 0.2945], ["Sr", "1a", 0.4549, 0.9382, 0.4044], ["Sr", "1a", 0.4803, 0.9773, 0.6011], ["Sr", "1a", 0.5678, 0.157, 0.8151], ["Sr", "1a", 0.5737, 0.1288, 0.71], ["Sr", "1a", 0.6547, 0.3454, 0.051], ["Sr", "1a", 0.6944, 0.4194, 0.243], ["Sr", "1a", 0.7959, 0.6164, 0.479], ["Sr", "1a", 0.8308, 0.644, 0.5841], ["Sr", "1a", 0.8901, 0.795, 0.6929], ["Sr", "1a", 0.9047, 0.8348, 0.8898], ["Ta", "1a", 0.0233, 0.0715, 0.2144], ["Ta", "1a", 0.2627, 0.3865, 0.647], ["Ta", "1a", 0.3296, 0.6892, 0.0796], ["Ta", "1a", 0.4702, 0.961, 0.5029], ["Ta", "1a", 0.6789, 0.3774, 0.147], ["Ta", "1a", 0.6871, 0.2491, 0.935], ["Ta", "1a", 0.823, 0.524, 0.359], ["Ta", "1a", 0.8972, 0.812, 0.7912], ["O", "1a", 0.01, 0.5748, 0.115], ["O", "1a", 0.0207, 0.2508, 0.9346], ["O", "1a", 0.0437, 0.9005, 0.3749], ["O", "1a", 0.0642, 0.3124, 0.6935], ["O", "1a", 0.1028, 0.3768, 0.043], ["O", "1a", 0.1095, 0.0098, 0.6314], ["O", "1a", 0.1294, 0.1284, 0.826], ["O", "1a", 0.1352, 0.8789, 0.249], ["O", "1a", 0.1387, 0.4612, 0.6005], ["O", "1a", 0.1541, 0.5209, 0.3591], ["O", "1a", 0.1625, 0.7542, 0.5353], ["O", "1a", 0.196, 0.8837, 0.7543], ["O", "1a", 0.2123, 0.8924, 0.0501], ["O", "1a", 0.2412, 0.0275, 0.4671], ["O", "1a", 0.2393, 0.3937, 0.2491], ["O", "1a", 0.3481, 0.1808, 0.1797], ["O", "1a", 0.385, 0.6438, 0.4681], ["O", "1a", 0.4611, 0.4881, 0.1127], ["O", "1a", 0.48, 0.1662, 0.9809], ["O", "1a", 0.4862, 0.7629, 0.6627], ["O", "1a", 0.5306, 0.8722, 0.9192], ["O", "1a", 0.5511, 0.2785, 0.5385], ["O", "1a", 0.5527, 0.0277, 0.1145], ["O", "1a", 0.5784, 0.3349, 0.8882], ["O", "1a", 0.5969, 0.386, 0.647], ["O", "1a", 0.6021, 0.7459, 0.8269], ["O", "1a", 0.6255, 0.7714, 0.043], ["O", "1a", 0.6282, 0.4403, 0.4058], ["O", "1a", 0.6605, 0.4952, 0.7554], ["O", "1a", 0.663, 0.1499, 0.341], ["O", "1a", 0.6979, 0.8894, 0.5397], ["O", "1a", 0.703, 0.6087, 0.3128], ["O", "1a", 0.7193, 0.9948, 0.2478], ["O", "1a", 0.7794, 0.1696, 0.4689], ["O", "1a", 0.7966, 0.02, 0.7588], ["O", "1a", 0.8069, 0.7265, 0.1803], ["O", "1a", 0.8987, 0.2693, 0.1801], ["O", "1a", 0.9008, 0.6223, 0.9535], ["O", "1a", 0.9975, 0.6022, 0.8251]], "relaxed_in": "r²SCAN", "starting_structure": "a calculated one from the Alexandria database"}, "values": {"mean_charges_e": {"Sr": 1.6, "Ta": 2.83, "O": -1.4}, "charges_of_unlike_sites_e": {"Sr1": 1.57, "Sr2": 1.63, "Sr3": 1.59, "Sr4": 1.62, "Sr5": 1.58, "Sr6": 1.62, "Sr7": 1.58, "Sr8": 1.59, "Sr9": 1.63, "Sr10": 1.57, "Sr11": 1.6, "Sr12": 1.59, "Sr13": 1.62, "Sr14": 1.58, "Sr15": 1.6, "Sr16": 1.6, "Sr17": 1.62, "Sr18": 1.58, "Sr19": 1.6, "Sr20": 1.6, "Ta1": 2.8, "Ta2": 2.85, "Ta3": 2.81, "Ta4": 2.96, "Ta5": 2.54, "Ta6": 2.84, "Ta7": 2.84, "Ta8": 2.96, "O1": -1.4, "O2": -1.39, "O3": -1.41, "O4": -1.34, "O5": -1.42, "O6": -1.41, "O7": -1.41, "O8": -1.42, "O9": -1.34, "O10": -1.39, "O11": -1.4, "O12": -1.43, "O13": -1.39, "O14": -1.41, "O15": -1.41, "O16": -1.4, "O17": -1.41, "O18": -1.41, "O19": -1.35, "O20": -1.41, "O21": -1.41, "O22": -1.43, "O23": -1.4, "O24": -1.33, "O25": -1.39, "O26": -1.41, "O27": -1.42, "O28": -1.33, "O29": -1.43, "O30": -1.41, "O31": -1.43, "O32": -1.35, "O33": -1.4, "O34": -1.43, "O35": -1.4, "O36": -1.4, "O37": -1.4, "O38": -1.41, "O39": -1.43}, "mean_basin_volumes_Å3": {"Sr": 16.8, "Ta": 9.9, "O": 15.1}}, "ground_state": {"method": "r²SCAN", "program": "our DFT code", "energy_above_hull_meV_per_atom": 27, "magnetic_order": "none", "kind_of_order_is_decided_in_this_method": false}, "notes_on_the_results": {"notes": ["The remaining notes are on the crystal's structure and ground state.", "The magnetic order is undecided, since the lowest states are too close to rank with confidence.", "The ground state's Fermi level lies about 0.6 eV above a gap of about 3.6 eV, with 2 electrons between them for every 67 atoms."]}, "run_times": {"this_property": ["Our DFT code, r²SCAN single point with Bader charges (67 atoms, 162 k-points): 16 min on 16 vCPUs (AMD EPYC)."]}}